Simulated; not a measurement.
{"formula": "ZnCo(HPO3)2·5H2O", "space_group": "P-1", "property": "band gap and magnetic moments under pressure", "method": {"name": "r²SCAN+U (U = 2.3 eV on Co), from cells of slightly less and more volume with the shape and atoms relaxed, at 0 K", "program": "dft", "known_error": "In our tests of r²SCAN on nine mostly stiff crystals without moments, the gap's dE/d ln V was on average 1.0 eV from the measured one and its dE/dP 7 meV per GPa, though a soft crystal's error per GPa can be many times that, and those tests say nothing of a magnet's slopes."}, "notes": ["The remaining notes are on the crystal's structure and ground state.", "In our tests on oxides, the gap in r²SCAN with a U missed measured ones by 0.5 eV on average, and was about as often too wide as too narrow.", "r²SCAN+U can choose the wrong magnetic order, or give one to a crystal that really has none."], "caution": "Some of these results are doubtful; see the notes after them.", "structure": {"cell": {"a": 7.488, "b": 7.602, "c": 9.411, "alpha": 88.89, "beta": 89.16, "gamma": 88.07}, "sites": [["Zn", "2i", -0.0014, 0.5022, 0.75], ["Co", "1a", 0, 0, 0], ["Co", "1h", 0.5, 0.5, 0.5], ["H", "2i", 0.0524, 0.8869, 0.2702], ["H", "2i", 0.0486, 0.0928, 0.2575], ["H", "2i", 0.2082, 0.1104, 0.4881], ["H", "2i", 0.2389, 0.2364, 0.9298], ["H", "2i", 0.2519, 0.7411, 0.594], ["H", "2i", 0.3402, 0.0613, 0.8864], ["H", "2i", 0.3675, 0.0163, 0.2105], ["H", "2i", 0.3928, 0.5885, 0.2449], ["H", "2i", 0.3993, 0.6782, 0.9722], ["H", "2i", 0.3982, 0.4153, 0.7637], ["H", "2i", 0.4323, 0.8269, 0.6358], ["H", "2i", 0.483, 0.8789, 0.2913], ["P", "2i", 0.1218, 0.2774, 0.4909], ["P", "2i", 0.2268, 0.6115, 0.9851], ["O", "2i", 0.0131, 0.7207, 0.633], ["O", "2i", 0.0295, 0.2875, 0.6368], ["O", "2i", 0.0955, 0.9859, 0.2115], ["O", "2i", 0.0873, 0.7534, 0.9536], ["O", "2i", 0.2159, 0.4682, 0.8711], ["O", "2i", 0.2176, 0.5332, 0.1364], ["O", "2i", 0.2529, 0.1114, 0.954], ["O", "2i", 0.2523, 0.4206, 0.4624], ["O", "2i", 0.3798, 0.7425, 0.573], ["O", "2i", 0.4869, -0.0032, 0.2485], ["O", "2i", 0.4995, 0.6243, 0.2955]], "relaxed_in": "r²SCAN+U (U = 2.3 eV on Co)", "starting_structure": "a calculated one from the Materials Project"}, "values": {"gap_slope_with_pressure_meV_per_GPa": null, "gap_slope_with_log_volume_eV": null, "least_direct_gap_slope_with_log_volume_eV": null, "log_moment_slope_with_log_volume": -0.01, "hydrostatic_bulk_modulus_GPa": 26.3}, "ground_state": {"method": "r²SCAN+U", "program": "dft", "energy_above_hull_meV_per_atom": 12, "band_gap_eV": 3.95, "magnetic_order": "ferromagnetic", "kind_of_order_is_decided_in_this_method": false}, "notes_on_the_results": {"notes": ["With 2% less and more volume (steps of 0.02 in ln V), and the shape and atoms relaxed, in the same magnetic order, the pressure changes by +0.55 and −0.50 GPa, which is a bulk modulus of 26.3 GPa. Each 1% of volume changes a by 0.43%, b by 0.38% and c by 0.18%, and the angles too.", "The r²SCAN+U gap changes by −8 meV when squeezed and by −5 meV when stretched. Those make no single slope. The squeezed side alone gives a dE/d ln V of 0.40 eV and the stretched side −0.25, and neither counts as a result.", "The least direct gap changes by −6 meV when squeezed and by −8 meV when stretched. Those make no single slope. The squeezed side alone gives a dE/d ln V of 0.30 eV and the stretched side −0.42, and neither counts as a result.", "The integral of the spin density's size, which is 0.11 μB per atom, changes by +0.02% when squeezed and by −0.02% when stretched, so d ln m/d ln V is −0.01. The net moment doesn't change.", "The remaining notes are on the crystal's structure and ground state.", "The lowest calculated mixture of competing phases rests on the fitted energy of Co, with which that metal's compounds are usually off by 0.1 eV for each of its atoms, and seldom by over 0.3. Alloys and other metal-rich compounds of Co are left out in r²SCAN+U, and one of them might lower the mixture.", "The magnetic order is undecided, since the lowest states are too close to rank with confidence. The spins lie 7.0 Å or more apart and hardly couple, so they would be paramagnetic at all but the lowest temperatures."]}, "run_times": {"this_property": ["r²SCAN+U relaxation in a fixed cell, 9 runs (54 atoms, 72 k-points, spin-polarised): from 77 s (2 steps) to 4.1 min (7 steps) on 16 vCPUs (AMD EPYC), summing to 25 min.", "r²SCAN+U single point with band energies, 3 runs (54 atoms, 72 k-points, bands at 50 k-points, spin-polarised): 76 to 86 s each on 16 vCPUs (AMD EPYC), summing to 4.0 min.", "Together these used 7.7 vCPU-hours."]}}